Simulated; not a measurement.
{"formula": "Mg5Pd4Zn", "space_group": "P4/mmm", "property": "optical response and colour of a metal", "method": {"name": "r²SCAN", "program": "dft", "known_error": "In our tests on 21 metals, its reflectance near 633 nm missed the measured one by 4 percentage points in the median, but by 19 to 28 in copper, TiN and AuAl₂, and in an earlier test by 38 in VN."}, "notes": ["The spectrum is that of independent particles, without local fields or spin–orbit coupling. The free electrons' damping isn't calculated, but taken as 0.1 eV. The transitions between bands are smeared by 0.1 eV, and their lifetimes, which would smooth peaks and dips, are left out.", "A reflectance is a flat surface's at normal incidence, and the colour is that of its mirror reflection in daylight. They and ε are means over polarisations. The film is free-standing and has that mean ε, and the sunlight is AM1.5G. The sphere is far smaller than the wavelength, and a value for a range is a mean over photon energy.", "The lowest plasmon is taken as the first energy at which ε₁ rises through zero with an ε₂ under 2, or under 5 if that zero is sharp. The strongest peak of energy loss can lie far higher."], "structure": {"cell": {"a": 3.17, "c": 15.914}, "sites": [["Mg", "1a", 0, 0, 0], ["Mg", "2g", 0, 0, 0.1968], ["Mg", "2g", 0, 0, 0.3926], ["Pd", "2h", 0.5, 0.5, 0.0978], ["Pd", "2h", 0.5, 0.5, 0.2955], ["Zn", "1d", 0.5, 0.5, 0.5]], "relaxed_in": "r²SCAN", "starting_structure": "a calculated one from the Alexandria database"}, "values": {"unscreened_plasma_energy_of_free_electrons_eV": 6.52, "least_unscreened_plasma_energy_over_polarisations_eV": 5.81, "polarisation_of_plasmon_and_onset": "across c", "lowest_plasmon_eV": 7.52, "interband_onset_eV": null, "reflectance_percent": {"450 nm": 68, "550 nm": 69, "633 nm": 75, "650 nm": 76}, "permittivity_at_633_nm": {"ε1": -14, "ε2": 11}, "interband_ε2": {"0.5 eV": 74, "0.75 eV": 51, "1 eV": 28, "1.25 eV": 23, "1.5 eV": 14, "2 eV": 9.9, "3 eV": 5.8, "5 eV": 3.6}, "plasmonic_quality_−ε1/ε2_at_633_nm": 1.3, "colour_CIELAB": {"L*": 87, "a*": 2, "b*": 2, "C*": 3}, "sunlight_absorbed_by_an_opaque_piece_percent": 22, "daylight_through_a_10_nm_film_percent": 33, "width_of_hyperbolic_range_eV": 0.0, "absorption_of_a_small_sphere_in_water_um2_per_um3": {"400 to 700 nm": 23, "700 to 1350 nm": 2.5}, "mean_interband_ε2_from_800_to_2500_nm": 35}, "ground_state": {"method": "r²SCAN", "program": "dft", "energy_above_hull_meV_per_atom": 17, "magnetic_order": "none"}, "notes_on_the_results": {"notes": ["The free electrons' plasma energy is 6.52 eV (6.9 across c and 5.8 along c). The plasmon is given for light polarised across c, where the crystal conducts best. With the transitions between bands, the lowest plasmon lies at 7.52 eV, where that polarisation's ε₁ rises through zero and ε₂, with the free electrons' part, is 2.0. By axis, the lowest plasmons are: 7.52 eV across c and 7.50 eV along c.", "For light polarised across c, the ε₂ of the transitions between bands is already over 1 at 0.3 eV, the lowest energy that is looked at, so no onset is given. A clear window, in which it stays under 1 just above the plasmon, is looked for only where the plasmon lies under 5 eV.", "At 633 nm, depending on the polarisation, it reflects 77% across c and 71% along c, a contrast of 6 points.", "The absorption of a small sphere of it in water has no strong, clear peak between 0.5 and 5 eV, but rises to 137 μm² per μm³ by 5 eV. The sphere's plasmon needs ε₁ near −3.5 and a small ε₂.", "From 7.60 eV to 7.79 eV, ε₁ is negative for one polarisation and positive for another. But to count as hyperbolic it has to be larger in size than ε₂ in both, and no such range is 0.05 eV wide. Within that stretch it comes nearest at 7.72 eV, where ε is 0.11 + 2.0i across c and −0.02 + 1.9i along c."]}, "run_times": {"this_property": ["r²SCAN single point with independent-particle optics (10 atoms, 392 k-points, 140 bands, k·p interpolation between the k-points): 94 s on 4 vCPUs (AMD EPYC)."]}}